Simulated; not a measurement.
{"formula": "ScCrF6", "space_group": "Fm-3m", "property": "surface energy and band edges", "of": {"face": "(1 0 0)", "termination": "F, with ScCrF4 at 2.01 Å beneath it as cut"}, "method": {"name": "r²SCAN+U (U = 1 eV on Cr) on a slab, with HSE06 for the band edges that are marked so", "program": "dft", "known_error": "Magnets with a gap are untested, and on ten faces of other crystals ionisation energies were on average 0.8 eV too low in r²SCAN and 0.4 eV off in HSE06, and up to 1.7 and 1.1 too low. No slab in those tests had a U."}, "notes": ["The slab was started in the crystal's magnetic order, and no other was tried at the face.", "The band edges are the crystal's own, and leave out the face's states in the gap.", "The moments are sizes, for each element's outermost atoms, however deep those lie. Each is within a sphere whose radius is about 0.4 of its atom's shortest bond, so a change in that bond at the face changes the value by that alone.", "The cut isn't flat, but goes round some atoms.", "The cut breaks 6.5 Cr–F (1.91 Å) bonds per nm², for the two new faces together.", "With a U, the d or f electrons at a face may have several states, and no other was sought.", "The slab is bare and stoichiometric. A learned potential (PET-OMat) chose its cut and starting positions, from which r²SCAN+U relaxed it, with its middle held. A reconstruction may have been missed.", "The remaining notes are on the crystal's structure and ground state.", "In our tests on five chlorides and bromides, the gap in r²SCAN with a U was up to 1.5 eV too narrow. We have tested no fluoride, whose gap may be several eV too narrow.", "r²SCAN+U can choose the wrong magnetic order, or give one to a crystal that really has none."], "caution": "The crystal's structure or ground state is in some doubt; see the notes after the results.", "structure": {"cell": {"a": 7.832}, "sites": [["Sc", "4a", 0, 0, 0], ["Cr", "4b", 0.5, 0.5, 0.5], ["F", "24e", 0.2567, 0, 0]], "relaxed_in": "r²SCAN+U (U = 1 eV on Cr)", "starting_structure": "a calculated one, made by putting other elements into a structure from the Materials Project or the Crystallography Open Database and relaxing it with the learned potential PET-OMat", "slab": {"atoms": 48, "thickness_A": 23.5, "surface_cell": {"a": 5.54, "b": 5.54, "gamma": 90.0}}}, "values": {"surface_energy_J_per_m2": 0.85, "ionisation_energy_eV": 8.97, "electron_affinity_eV": 5.2, "ionisation_energy_hse06_eV": 10.23, "electron_affinity_hse06_eV": 4.69, "gap_at_face_eV": 2.87, "empty_surface_states_below_conduction_bottom_eV": 0.89, "tensile_surface_stress_averaged_over_directions_N_per_m": -0.1, "outer_atoms_move_out_from_slab_middle_A": {"F": -0.02}, "moment_within_spheres_of_topmost_atoms_μB": {"Cr": 2.32}, "their_moment_within_spheres_in_the_crystal_μB": {"Cr": 2.4}}, "ground_state": {"method": "r²SCAN+U", "program": "dft", "energy_above_hull_meV_per_atom": 7, "magnetic_order": "antiferromagnetic"}, "notes_on_the_results": {"notes": ["Another cut of this face gives 0.74 J/m².", "The remaining notes are on the crystal's structure and ground state.", "The crystal lies 7 meV per atom above another structure of this formula, one from our own calculations in space group R-3."]}, "run_times": {"this_property": ["The learned potential PET-OMat, first guess at the structure, which DFT may not use (16 atoms): 9 s on 4 vCPUs (AMD EPYC).", "The learned potential PET-OMat, screening and relaxations of candidate slabs, 3 runs (at most 96 atoms): from 2.2 min (1 face) to 9.0 min (8 faces) on 16 vCPUs, summing to 19 min.", "r²SCAN+U relaxation in a fixed cell, 8 runs (spin-polarised, cell with vacuum): from 17 s (32 atoms, 9 k-points, 4 steps) to 5.1 min (160 atoms, 4 k-points, 6 steps) on 16 vCPUs, summing to 12 min.", "r²SCAN+U single point, 6 runs (spin-polarised): from 13 s (16 atoms, 4×4×4 k-mesh) to 48 s (32 atoms, 16 k-points, cell with vacuum) on 4 vCPUs, summing to 3.1 min.", "r²SCAN+U single point, 9 runs (spin-polarised): from 8 s (32 atoms, 36 k-points) to 4.3 min (160 atoms, 6 k-points, cell with vacuum) on 16 vCPUs (AMD EPYC), summing to 9.7 min.", "r²SCAN+U single point with band energies, 4 runs (spin-polarised, cell with vacuum): from 49 s (48 atoms, 16 k-points, bands at 17 k-points) to 10 min (160 atoms, 6 k-points, bands at 14 k-points) on 16 vCPUs (AMD EPYC), summing to 13 min.", "r²SCAN+U single point with band energies (16 atoms, 32 k-points, bands at 1 k-point, spin-polarised): 9 s on 4 vCPUs (AMD EPYC).", "HSE06 single point with band energies (16 atoms, 32 k-points, bands at 1 k-point, spin-polarised): 22 s on 16 vCPUs (AMD EPYC).", "HSE06 single point, 4 runs (spin-polarised, cell with vacuum): from 56 s (32 atoms, 9 k-points) to 10 min (96 atoms, 4 k-points) on 16 vCPUs, summing to 15 min.", "Together these used 19 vCPU-hours.", "These runs were for 4 cuts of its faces together."]}}